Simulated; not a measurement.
{"formula": "In2HfS3", "space_group": "P2_1/m", "property": "Seebeck coefficient against doping and temperature", "of": {"carriers": "electrons"}, "method": {"name": "Boltzmann equation at a constant relaxation time, on HSE06's bands with spin–orbit coupling, as our own script fitted them to its levels and r²SCAN's", "program": "The DFT code and BoltzTraP2 26.3.1", "known_error": "In our tests on five undoped semimetals at 300 K, it had the wrong sign in two, and missed the measured coefficients by 8 to 79 μV/K, while it gave another, Fe₂VAl, a false gap of about 1 eV. In later tests with the DFT code on ScAs and WSi₂, whose bands overlap by over 1 eV, it had the right signs, and missed their small coefficients by up to 7 μV/K. In our tests on 16 doped crystals with gaps under 1 eV in r²SCAN, it missed 66 measured coefficients by 20 μV/K in the median, and nine in ten by under 70. Our checks add no k-points between the lines that a note describes, so a value can occasionally be off by several times what they show, above all where many bands cross near an edge, as in a supercell."}, "notes": ["Each mass is that of one parabolic band with as many electrons and the same conductivity or Seebeck coefficient. Those are of the electrons alone, and count the undoped crystal's own among them.", "The values without an axis are for grains of all orientations side by side. In so low a symmetry the axes are the conductivity's principal ones, which are found anew at each doping and temperature.", "While one sign of carrier conducts, the coefficient depends on how the relaxation time changes with energy, and not on its length. The second set of values has scattering in proportion to the density of states, which in doped crystals missed measurements by more, nearly always falling short, and sometimes had the wrong sign.", "The highest power factor is sought among the dopings of 10¹⁷ to 10²¹ per cm³ that give the coefficient the carriers' own sign, and leave the Fermi level within 0.5 eV of the gap.", "Doping only moves the Fermi level in the static crystal's bands, which is crude at 10²¹ per cm³. Phonon drag and polarons are left out, and whether the crystal can be so doped or so heated isn't calculated."], "caution": "Some of these results are doubtful; see the notes after them.", "structure": {"cell": {"a": 8.917, "b": 3.674, "c": 9.018, "beta": 100.08}, "sites": [["In", "2e", 0.0002, 0.25, 0.1793], ["In", "2e", 0.7543, 0.25, 0.5494], ["Hf", "2e", 0.4094, 0.25, 0.8263], ["S", "2e", 0.1527, 0.25, 0.6647], ["S", "2e", 0.499, 0.25, 0.3277], ["S", "2e", 0.6729, 0.25, 0.0044]], "relaxed_in": "r²SCAN+rVV10", "starting_structure": "a calculated one, made by putting other elements into a structure from the Materials Project or the Crystallography Open Database and relaxing it with the learned potential PET-OMat"}, "values": {"net_doping_per_cm3": [1e+18, 1e+19, 1e+20, 1e+21], "seebeck_coefficient_microvolt_per_K": {"300 K": [-78, -221, -88, -24], "600 K": [-28, -92, -150, -52], "900 K": [-34, -57, -160, -76]}, "seebeck_coefficient_with_scattering_by_density_of_states_microvolt_per_K": {"300 K": [null, -184, -50, -6], "600 K": [-10, -58, -91, -10], "900 K": [5, -11, -86, -22]}, "seebeck_coefficient_by_axis_microvolt_per_K": {"best conducting": {"300 K": [138, -237, -87, -25], "600 K": [119, -224, -157, -56], "900 K": [93, 73, -195, -82]}, "second": {"300 K": [-286, -183, -94, -22], "600 K": [-207, 57, -146, -45], "900 K": [-189, -198, -103, -64]}, "third": {"300 K": [-212, -224, -74, -22], "600 K": [-123, -157, -121, -42], "900 K": [-114, -125, -139, -62]}}, "conductivity_over_relaxation_time_1e18_per_ohm_m_s": {"300 K": [0.37, 0.99, 8.9, 64], "600 K": [2.4, 2.5, 8.7, 62], "900 K": [5.4, 5.5, 9.3, 60]}, "conductivity_over_relaxation_time_by_axis_1e18_per_ohm_m_s": {"best conducting": {"300 K": [0.53, 1.8, 16, 120], "600 K": [3.7, 3.5, 16, 120], "900 K": [8.6, 8.3, 16, 120]}, "second": {"300 K": [0.48, 0.83, 7.7, 60], "600 K": [2.8, 3.4, 7.8, 58], "900 K": [6.5, 7.1, 9.5, 54]}, "third": {"300 K": [0.1, 0.34, 2.8, 7.8], "600 K": [0.54, 0.64, 2.4, 8.0], "900 K": [1.0, 1.1, 2.1, 8.1]}}, "undoped_seebeck_coefficient_microvolt_per_K": {"300 K": -5, "600 K": -20, "900 K": -31}, "undoped_seebeck_coefficient_with_scattering_by_density_of_states_microvolt_per_K": {"300 K": null, "600 K": -5, "900 K": 7}, "undoped_seebeck_coefficient_by_axis_microvolt_per_K": {"best conducting": {"300 K": 198, "600 K": 125, "900 K": 95}, "second": {"300 K": -266, "600 K": -204, "900 K": -187}, "third": {"300 K": -166, "600 K": -118, "900 K": -113}}, "undoped_conductivity_over_relaxation_time_1e18_per_ohm_m_s": {"300 K": 0.36, "600 K": 2.3, "900 K": 5.4}, "undoped_conductivity_over_relaxation_time_by_axis_1e18_per_ohm_m_s": {"best conducting": {"300 K": 0.59, "600 K": 3.8, "900 K": 8.7}, "second": {"300 K": 0.4, "600 K": 2.7, "900 K": 6.5}, "third": {"300 K": 0.087, "600 K": 0.53, "900 K": 1.0}}, "undoped_carriers_of_each_sign_per_cm3": {"300 K": 2e+18, "600 K": 1.4e+19, "900 K": 3.5e+19}, "fermi_level_above_the_conduction_band_bottom_eV": {"300 K": [-0.04, 0.0, 0.11, 0.42], "600 K": [-0.05, -0.03, 0.09, 0.41], "900 K": [-0.05, -0.04, 0.06, 0.39]}, "conductivity_mass_in_electron_masses": {"300 K": [0.3, 0.3, 0.32, 0.44], "600 K": [0.32, 0.32, 0.33, 0.45], "900 K": [0.35, 0.35, 0.36, 0.47]}, "seebeck_mass_in_electron_masses": {"300 K": [0.66, 0.65, 0.66, 0.81], "600 K": [0.68, 0.68, 0.71, 0.88], "900 K": [0.73, 0.73, 0.75, 0.88]}, "highest_power_factor_over_relaxation_time_1e10_W_per_m_K2_s": {"300 K": 7.1, "600 K": 22, "900 K": 39}, "doping_at_that_power_factor_per_cm3": {"300 K": 5e+19, "600 K": 3e+20, "900 K": 4e+20}, "seebeck_coefficient_at_that_power_factor_microvolt_per_K": {"300 K": -126, "600 K": -105, "900 K": -116}, "gap_of_these_bands_eV": 0.11}, "ground_state": {"method": "r²SCAN+rVV10", "program": "dft", "energy_above_hull_meV_per_atom": 32, "magnetic_order": "none"}, "notes_on_the_results": {"notes": ["The bands are r²SCAN's, corrected by a fit to HSE06's own levels at 38 k-points. Near the edges the fit misses a point that is left out of it by about 1 meV, on average.", "The bands have a gap of 0.11 eV. A narrow gap or an overlap can change much with the method, and these results with it. HSE06 was made self-consistent on a thin k-mesh, which can widen a narrow gap by about 0.05 eV.", "Within 0.3 eV of their bottom, the conduction bands have minima at a point near k = (0.5, 0.47, −0.5) (2 valleys). Here k is in the reciprocal axes of the conventional cell. Valleys with a barrier of under 15 meV between them count as one. Where two bands cross, the interpolation can make the crossing look like a valley.", "The sums count the calculated bands' states within 1.2 eV of the band edges, with BoltzTraP2's limit on the Fermi function's argument (fd._FD_XMAX) set to 60. For the second set, our script finds the mean squared velocity at each energy in bins of 0.005 meV, on up to eight randomly shifted k-meshes.", "BoltzTraP2 interpolated the bands from 2,995 k-points that symmetry leaves distinct, and misses further points near the edges by about 2 meV. The crystal's lattice planes lie up to 8.9 Å apart, so each k-point near a band edge was put on a line of 12 across the zone, at right angles to those planes. As a check, the sums were repeated with lines of half as many, and with a Fourier series that is smoother from one line to the next, and on a coarser mesh of the interpolated bands, each time with other random shifts. That changes the given tables of Seebeck coefficients and conductivities by 5% or less, with a coefficient's size taken as at least 86 μV/K and at most 500. Any that it changes by over 5%, or doesn't give, is null, as is an axis's coefficient wherever its conductivity is. So is any mass or power factor that rests on one, or itself changes by over 10%, or whose best doping isn't settled.", "If the real crystal has a gap, even HSE06 may leave it too narrow or closed, since the structure was relaxed without one, which can move the bonds that set it.", "The undoped crystal's own electrons and holes change the coefficient by 10 μV/K or more up to 10¹⁹ per cm³ at 300 K, up to 10¹⁹ at 600 K and up to 10²⁰ at 900 K, and the second set's often at heavier doping and lower temperature too. Those values hang on the gap, and on giving electrons and holes the same relaxation time.", "The undoped values hang on the gap, and the coefficient above all on the assumption that electrons and holes have the same relaxation time. At 900 K the two sets disagree even in its sign, so the bands alone don't settle it.", "The remaining notes are on the crystal's structure and ground state.", "The crystal's relaxation moved far from the starting structure.", "The ground state's bands, in r²SCAN+rVV10, touch or overlap only slightly, and that functional can close a real gap."]}, "run_times": {"this_property": ["r²SCAN single point, 2 runs (12 atoms): 7 s (36 k-points) and 15 s (150 k-points) on 4 vCPUs (AMD EPYC).", "r²SCAN single point with band energies, 2 runs (12 atoms, 90 k-points): 10 s (bands at 48 k-points) and 11 s (bands at 148 k-points) on 16 vCPUs.", "r²SCAN single point with band energies, 2 runs (12 atoms, 90 k-points): 28 s (bands at 15 k-points) and 35 s (bands at 25 k-points) on 4 vCPUs (Intel Xeon).", "r²SCAN+SOC single point with band energies, 13 runs (12 atoms, 72 k-points): from 15 s (bands at 8 k-points) to 54 s (bands at 102 k-points) on 16 vCPUs, summing to 7.1 min.", "Gaussian-process model of a hybrid's correction to the bands, 3 runs: 1 to 2 s each on 4 vCPUs (Intel Xeon), summing to 5 s.", "HSE06+SOC single point with band energies, 3 runs (12 atoms, 18 k-points, light settings): from 94 s (bands at 9 k-points) to 1.8 min (bands at 12 k-points) on 16 vCPUs (AMD EPYC), summing to 5.0 min.", "r²SCAN+SOC single point with band energies, 22 runs (12 atoms, 72 k-points): from 68 s (bands at 102 k-points) to 3.0 min (bands at 103 k-points) on 16 vCPUs (Intel Xeon), summing to 41 min.", "BoltzTraP2, band interpolation and Boltzmann transport, 3 runs (12 atoms, 5 bands): from 1.8 min (2,420 irreducible k-points) to 3.3 min (2,995 irreducible k-points) on 16 vCPUs, summing to 7.9 min.", "BoltzTraP2, band interpolation and Boltzmann transport (12 atoms, 5 bands, 2,995 irreducible k-points): 80 s on 4 vCPUs (AMD EPYC).", "BoltzTraP2, band interpolation and search for valleys (12 atoms, 5 bands, 739 irreducible k-points): 34 s on 4 vCPUs (AMD EPYC).", "Together these used 17 vCPU-hours."]}}